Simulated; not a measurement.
{"formula": "AgBiP2Se6", "space_group": "R-3", "property": "relaxed structure and ground state", "method": {"name": "PBE", "program": "VASP 6.6.1", "in_general": "The crystal is relaxed with density functional theory in VASP, a plane-wave PAW code, using PBE, a GGA functional, with spin. DFT starts from a learned potential's guess (PET-MAD or PET-OMat) where that lies near the starting structure, and from the starting structure too where the guess goes far. A few collinear magnetic orders are tried wherever a moment survives, and the relaxation keeps the starting symmetry unless such an order lowers it. All this is at 0 K, for perfectly ordered crystals, without zero-point energy, spin–orbit coupling, a Hubbard U or long-range dispersion forces. VASP gives the energies, forces and stresses, and our own optimiser moves the atoms and the cell, with the stress corrected for the finite cutoff.", "caveats": ["Spin–orbit coupling, which is left out, may narrow or close this gap. In our tests on 266 insulators with bismuth, pooled over methods from PBE and r²SCAN to hybrids and G₀W₀, it took 0.45 eV off the gap in the median, and up to 1.7."]}, "structure": {"cell": {"a": 6.751, "c": 45.17}, "sites": [["Ag", "6c", 0, 0, 0.0926], ["Bi", "6c", 0, 0, 0.4124], ["P", "6c", 0, 0, 0.2258], ["P", "6c", 0, 0, 0.2764], ["Se", "18f", 0.0002, 0.3747, 0.6231], ["Se", "18f", 0.011, 0.6455, 0.877]], "relaxed_in": "PBE", "starting_structure": "a measured one from the Crystallography Open Database", "before_relaxation": {"space_group": "R-3", "cell": {"a": 6.652, "c": 39.615}, "sites": [["Ag", "6c", 0, 0, 0.0944], ["Bi", "6c", 0, 0, 0.412], ["P", "6c", 0, 0, 0.2221], ["P", "6c", 0, 0, 0.279], ["Se", "18f", 0.0012, 0.3761, 0.6278], ["Se", "18f", 0.0098, 0.6437, 0.8712]]}}, "values": {"volume_Å3_per_atom": 29.71, "density_g_per_cm3": 4.77, "formation_energy_eV_per_atom": -0.195, "band_gap_eV": 1.29, "least_direct_gap_eV": 1.43, "magnetic_order": "none"}, "measured": ["Measured at an unlisted temperature: a = 6.652 Å and c = 39.615 Å (Gave et al., Inorganic Chemistry, 2005; COD 4327327). The relaxed volume is 17.4% larger. In the measured cell, the relaxed fractional coordinates put every atom within 0.23 Å of its measured place."], "notes_on_the_results": {"notes": ["Relaxed AgBiP₂Se₆: space group R-3, 20 atoms in the primitive cell, 29.71 Å³ per atom, 4.77 g/cm³", "Neighbours: Ag has 6 Se (3 at 2.79 and 3 at 3.07 Å) [AgSe₆ octahedron, angles 74 to 98°]. Bi has 6 Se (3 at 2.98 and 3 at 2.99 Å) [BiSe₆ octahedron, angles 80 to 95°]. P1 has 3 Se at 2.22 Å and 1 P at 2.29 Å. P2 has 3 Se at 2.21 Å and 1 P at 2.29 Å. Se1 has 1 P at 2.21 Å, 1 Bi at 2.99 Å and 1 Ag at 3.07 Å. Se2 has 1 P at 2.22 Å, 1 Ag at 2.79 Å and 1 Bi at 2.98 Å. The shortest Ag–Bi distance is 3.94 Å.", "The strongest bonds, judged by their lengths, form layers, and the shortest contact between those is Se–Se at 4.47 Å.", "DFT ends in this structure both from the starting structure and from a learned potential's guess.", "Formation energy: −0.195 eV per atom, from fcc Ag (space group Fm-3m), rhombohedral Bi (space group R-3m), black P (space group Cmce; measured enthalpies usually start from red P or else from white P, which lies higher) and trigonal Se (space group P3_121).", "Magnetism: no moments survive from a start with parallel spins.", "Band gap (PBE): 1.29 eV, indirect, from a point near k = (0.15, 0.13, 0.06) to Γ. At their nearest, the two edges' k-points lie 0.26 Å⁻¹ apart. The least direct gap is 1.43 eV, at Γ. Spin–orbit coupling, which is left out, may narrow or close this gap. In our tests on 266 insulators with bismuth, pooled over methods from PBE and r²SCAN to hybrids and G₀W₀, it took 0.45 eV off the gap in the median, and up to 1.7. Here k is in the reciprocal axes of the conventional cell."]}, "run_times": {"this_calculation": ["VASP, PBE single point, 2 runs (20 atoms, 16 k-points, spin-polarised, light settings): 37 to 58 s each on 32 vCPUs.", "The learned potential PET-OMat, finite-difference Hessian to precondition DFT's relaxation, 5 runs (20 atoms): 8 to 13 s each on 4 vCPUs (AMD EPYC), summing to 56 s.", "VASP, PBE relaxation, 5 runs (20 atoms): from 1.8 min (16 k-points, 3 steps) to 6.0 min (16 k-points, 10 steps) on 32 vCPUs, summing to 18 min.", "VASP, PBE single point with band energies (20 atoms, 25 k-points, bands at 45 k-points): 2.7 min on 32 vCPUs (AMD EPYC).", "Together these used 12 vCPU-hours."]}}